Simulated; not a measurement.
{"film": "amorphous In–Zn oxide (In:Zn = 1:3)", "defect": "an oxygen vacancy", "method": "Plane-wave PAW DFT in VASP 6.6.1, with the potentials In_d, Ga_d_GW, Zn, O and H, at 450 eV, in a periodic amorphous cell of about 72 metal atoms, made self-consistent at the one k-point (¼, ¼, ¼). Each run begins with a rough one in PBEsol, which in a charged cell gives a BRMIX warning, as it starts from neutral atoms. Every run is a single point at a structure that r²SCAN relaxed in our DFT code, in a cell that a learned potential had quenched. A defect's structure is a minimum from a search about one site. It needn't be the lowest there, nor its charge the stable one. The cell has one defect for about 100 O, and a uniform background cancels any charge. Its O are matched to the perfect film's by the least movement, which also names any vacant site, and a distance from the defect is from the nearest of that site and its H. The O K edge is the absorption of X-rays by one O's 1s electron, in the dipole approximation, as the mean of three polarisations. The cell is made self-consistent, without spin, with a whole 1s electron or half of one taken from that O and from the cell, in the meta-GGA r²SCAN or LAK. With that density held, the empty levels are found at four special k-points. A line's energy is its level, plus the cost in total energy of the whole hole in the same functional, plus one constant for each method, which puts crystalline ZnO's highest peak at 537.6 eV, the median of seven published spectra, which span 1.1 eV. Lines are Gaussians, 1 eV wide at half height, and there are no vibrations or excitations of a second electron. Everything is for 528 to 548 eV. The edge is where the cross-section first reaches 0.25 Mb, the mean energy is weighted by it, and a peak is a maximum that stands out by 3% of the highest. An initial-state shift is the depth of r²SCAN's 1s level with no hole, less the mean in the perfect cell. For that, the levels of the half of the atoms that lie furthest from the defect are aligned with the perfect cell's. The O is the hydroxyl's, or at a vacancy the one within 4 Å whose level the vacancy changes most, up or down. It's compared with the O at the same site of the perfect film. A film's spectrum would be the mean over all its O. The initial-state shifts aren't corrected for the charged defect's periodic images or background. In, Ga and Zn count as bonded to O within 2.65, 2.35 and 2.5 Å, and to H within 2.45, 2.2 and 2.25, and H to O within 1.3.", "film's_making": "The film is modelled by 7 cubic, periodic and stoichiometric cells of 153 atoms, with no surface and no hydrogen of their own. A learned potential cooled each from a melt, at 30 K/ps from 1,900 to 700 K, at no pressure. Most compositions were cooled more slowly, but those like this one then tend to crystallise. 3 more of this film's cells were dropped for beginning to crystallise. r²SCAN relaxed the cells to zero pressure, though a cube keeps a shear stress of about 1 GPa, and aged them: it put a vacancy (neutral, and +2) or a proton at each O, or a hydride beside each metal atom, relaxed, undid that and relaxed again, and kept any form that was over 0.04 eV lower with no O–O or metal–metal bond. A wider search can still find lower ones. A sputtered or ALD film isn't made so, and its structure may differ.", "known_errors": "At three sites in r²SCAN with a whole hole, a 3×3×3 mesh in place of the four k-points changed the cross-section by 1% on average, and moved the edge and peaks by at most 0.1 eV, though a faint peak can come or go. No larger cell was tried, and no second code has repeated a spectrum.", "lab_check": "Six measured peaks of crystalline β-Ga₂O₃, In₂O₃ and Mg(OH)₂ were compared with our nearest ones. On the scale that we had fixed beforehand, from the highest peaks of ZnO and MgO, r²SCAN's with a whole hole were 1.0 eV off on average, or 30% of the peaks' spacing, which misses our bar of 15%. That matched different peaks of MgO, so after seeing the spectra we set the scale here on ZnO alone. On it the miss is 0.5 eV (15%) with a whole hole in either functional, which is no fresh test. Half a hole does as well on the oxides, but gives no separate first peak in the hydroxide. The heights weren't checked, and we found no measured spectrum of a film like these or of a defect.", "series": "O K edges: oxygen vacancies in amorphous In–Zn oxide (In:Zn = 1:3)", "cell": {"name": "cell 3, site 102", "atoms_with_no_defect": "In18 Zn54 O81", "side_Å": 12.39, "film's_density_g/cm³": 6.03}, "charge": "+2", "metals_about_the_vacant_site_in_the_perfect_film": "In4", "atoms_within_4_Å_of_the_defect_or_described_below,_by_their_numbers_in_this_cell,_xyz_in_Å": "the vacant site: 0.00 0.00 0.00; O 129: 1.09 -1.28 0.68; In 8: -1.04 -0.73 1.81; In 17: 1.08 -1.70 -1.40; In 0: -2.01 -0.18 -1.58; In 13: 0.39 2.44 0.90; O 79: -2.52 -0.70 0.35; O 122: -1.00 1.44 2.01; O 75: -0.92 -2.05 -1.67; O 115: 1.18 2.37 -1.09; Zn 54: 2.56 -0.24 1.37; O 83: -0.81 0.91 -2.88; O 102: 2.21 1.69 1.52; Zn 53: 1.09 1.33 -2.80; O 87: 2.08 -0.42 -2.67; O 85: -0.93 -2.87 1.92; O 88: -3.04 1.58 -1.29; Zn 32: 1.06 -2.99 1.87; Zn 47: 3.02 2.52 -0.21; O 105: -0.54 -0.79 3.87", "O": "atom 129", "is": "the most changed O within 4 Å", "neighbours_(and_how_many_O_each_metal_has)": "Zn at 1.93 Å (4 O), Zn at 2.08 Å (4 O), In at 2.13 Å (4 O), In at 2.48 Å (6 O)", "from_the_defect_Å": 1.81, "in_the_perfect_film": "Zn at 1.90 Å (4 O), Zn at 1.98 Å (4 O), In at 2.13 Å (5 O), In at 2.57 Å (6 O)", "moved_from_there_Å": 1.37, "initial-state_shift_in_r²SCAN_eV": 1.06, "of_which_the_change_from_the_perfect_film_eV": 0.84, "absorption_in_the_perfect_film": {"cross-section_in_Mb_at_every_0.5_eV_from_528_eV": {"r²SCAN, whole hole": "0.00 0.00 0.00 0.00 0.00 0.03 0.08 0.18 0.34 0.53 0.71 0.93 1.07 1.04 0.94 0.90 0.90 0.87 0.81 0.73 0.58 0.47 0.46 0.45 0.39 0.34 0.36 0.39 0.38 0.42 0.48 0.48 0.41 0.35 0.33 0.34 0.34 0.33 0.31 0.29 0.31", "r²SCAN, half a hole": "0.00 0.00 0.00 0.00 0.02 0.06 0.13 0.24 0.38 0.50 0.67 0.91 1.03 1.02 1.03 1.08 1.09 1.10 1.12 0.96 0.75 0.68 0.64 0.55 0.45 0.43 0.45 0.44 0.47 0.55 0.59 0.54 0.45 0.42 0.42 0.41 0.39 0.36 0.34 0.34 0.35", "LAK, whole hole": "0.00 0.00 0.00 0.00 0.01 0.03 0.09 0.19 0.35 0.54 0.73 0.94 1.04 0.99 0.90 0.88 0.87 0.83 0.78 0.70 0.55 0.45 0.44 0.43 0.38 0.33 0.35 0.38 0.38 0.40 0.46 0.47 0.40 0.34 0.32 0.33 0.33 0.32 0.31 0.29 0.30"}, "peaks_in_eV_(and_Mb)": {"r²SCAN, whole hole": "534.1 (1.07), 543.2 (0.49)", "r²SCAN, half a hole": "536.9 (1.13), 542.9 (0.59)", "LAK, whole hole": "534.0 (1.04), 543.3 (0.48)"}, "edge_eV": {"r²SCAN, whole hole": 531.75, "r²SCAN, half a hole": 531.52, "LAK, whole hole": 531.71}, "mean_energy_eV": {"r²SCAN, whole hole": 538.24, "r²SCAN, half a hole": 538.38, "LAK, whole hole": 538.2}}, "absorption_with_the_defect": {"cross-section_in_Mb_at_every_0.5_eV_from_528_eV": {"r²SCAN, whole hole": "0.00 0.00 0.00 0.00 0.00 0.03 0.10 0.19 0.42 0.81 1.06 1.10 1.05 1.01 1.00 0.88 0.76 0.65 0.59 0.56 0.51 0.46 0.42 0.37 0.34 0.35 0.37 0.37 0.37 0.38 0.35 0.33 0.34 0.31 0.31 0.34 0.33 0.34 0.39 0.40 0.38", "r²SCAN, half a hole": "0.00 0.00 0.00 0.00 0.01 0.05 0.14 0.30 0.54 0.76 0.97 1.14 1.19 1.21 1.16 1.08 0.93 0.85 0.85 0.79 0.70 0.62 0.52 0.46 0.43 0.44 0.45 0.45 0.45 0.42 0.40 0.40 0.37 0.36 0.37 0.36 0.36 0.41 0.42 0.40 0.39", "LAK, whole hole": "0.00 0.00 0.00 0.00 0.01 0.05 0.12 0.20 0.47 0.87 1.08 1.09 1.04 1.01 0.98 0.82 0.70 0.60 0.55 0.53 0.48 0.44 0.41 0.36 0.33 0.33 0.35 0.37 0.37 0.37 0.35 0.32 0.33 0.31 0.31 0.33 0.34 0.34 0.38 0.39 0.38"}, "peaks_in_eV_(and_Mb)": {"r²SCAN, whole hole": "533.4 (1.10), 542.4 (0.38)", "r²SCAN, half a hole": "534.4 (1.21), 546.8 (0.43)", "LAK, whole hole": "533.2 (1.09), 542.4 (0.37)"}, "edge_eV": {"r²SCAN, whole hole": 531.69, "r²SCAN, half a hole": 531.38, "LAK, whole hole": 531.65}, "mean_energy_eV": {"r²SCAN, whole hole": 538.0, "r²SCAN, half a hole": 537.99, "LAK, whole hole": 537.94}}, "change_from_the_perfect_film_eV": {"edge": {"r²SCAN, whole hole": -0.06, "r²SCAN, half a hole": -0.15, "LAK, whole hole": -0.06}, "mean energy": {"r²SCAN, whole hole": -0.25, "r²SCAN, half a hole": -0.39, "LAK, whole hole": -0.26}}, "run_times": ["r²SCAN ground state, with core levels and field gradients, in VASP, 2 runs (152 to 153 atoms): 362 to 501 s each on 16 vCPUs (AMD EPYC).", "r²SCAN single point with a core hole, and its absorption at that density, in VASP, 2 runs (152 to 153 atoms): 1,290 to 1,533 s each on 16 vCPUs (Intel Xeon).", "r²SCAN single point with half a core hole, and its absorption at that density, in VASP, 2 runs (152 to 153 atoms): 1,017 to 1,431 s each on 16 vCPUs (AMD EPYC, Intel Xeon).", "LAK single point with a core hole, and its absorption at that density, in VASP, 2 runs (152 to 153 atoms): 1,205 to 2,038 s each on 16 vCPUs (AMD EPYC, Intel Xeon).", "LAK ground state, with core levels and field gradients, in VASP, 2 runs (152 to 153 atoms): 437 to 443 s each on 16 vCPUs (Intel Xeon)."]}